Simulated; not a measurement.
{"step": "Ni(CO)2* → Ni(CO)* + CO*", "face": "NiSi(111)", "about": "Part of a network of reactions for the thermal atomic layer deposition of NiSi on itself. The slab was cut from the crystal at rev-vdW-DF2's lattice (a = 5.156, b = 3.364, c = 5.600 Å), and is 8.2 Å thick, with its lowest 57% of atoms held and Ni and Si outermost. In rev-vdW-DF2 it had the lowest surface energy, by only 1 to 3%, of 39 endings of 9 low-index faces that aren't polar, each in its smallest cell, at chemical potentials midway between those of the film's equilibria with its two neighbouring solids. In rev-vdW-DF2's tests of this slab with Cl, CO and an adatom, a finer k-mesh than the energies' moved an energy of adsorption by up to 0.01 eV (0.8%), a wider cell (where the site was the same) by 0.009 eV (0.7%), and more held layers by 0.03 eV (2.3%), where the percentages are of those energies' mean size.", "method": "Plane-wave PAW DFT in our DFT code. rev-vdW-DF2 made the structures and vibrations, from starts that learned potentials proposed, and r²SCAN+rVV10, optB88-vdW and RPBE are single points on those structures. optB88-vdW is close kin to rev-vdW-DF2, so their agreement shows little, and RPBE has no dispersion, so it binds large fragments too weakly. A star marks what is adsorbed. Each fragment is alone in its cell on a clean face, where a film that grows is crowded and rough. Energies are electronic, with no zero-point energy unless they say so. The slab is Ni42Si48, with its lowest 51 atoms held, in a cell of 1.16 nm² by 25 Å, with a dipole correction. Its k-mesh is 2×2 shifted for structures and 3×3 shifted for energies, which are extrapolated from a Gaussian smearing of 0.2 eV. Each energy had a search for lower electronic states. rev-vdW-DF2's also tested for a magnet, and the other methods have spin only where it found one. Wavenumbers are with the slab held still, so by the reduced mass the stretch of a bond to one of its atoms is too low, by up to about half where that atom is much the lighter. Reactants and products are each at their lowest found, and apart, from runs that aren't among those timed here. Atoms count as bonded within 1.22 times the sum of their covalent radii plus 0.1 Å, and hollows of different stacking aren't told apart.", "search": "The learned potential PET-MAD began 18 scans and 40 guesses with the bonds half made, and refined the lowest, which it also tried at 24 other places. Another learned potential climbed from 32 copies of the lowest tops. DFT tried 2 of the lowest paths, and a lower one may exist. Moves between sites and conformers are taken to be faster than the step. One calculator jumped between all these structures, which is the likely cause of any warning on its trajectory's energy.", "known_errors": ["Against 15 barriers of small molecules on Ru, Rh, Ir and NiAl, derived from measurements (three are those of functionals that match molecular beams, one of them RPBE), the mean absolute error was 0.41 eV (46% of the mean size) in rev-vdW-DF2, 0.50 (55%) in r²SCAN+rVV10, 0.35 (39%) in optB88-vdW and 0.16 (18%) in RPBE. On average rev-vdW-DF2 put the 7 from the gas 0.56 eV (77%) too low, the 5 splittings on the surface 0.29 eV (31%) too low and the 3 recombinations 0.28 eV (22%) too high. In rev-vdW-DF2, 29 differences between them of over 0.2 eV (0.87 on average) were 58% off, and 86% had the right sign. So rev-vdW-DF2 missed our pass mark (0.2 eV and 25%, with differences under 50% off and 85% right in sign). RPBE met it. Trends between faces are barely tested. No measured case had a halogen, a precursor or a large ligand, or was on Mo or a silicide.", "In all 26 whole reactions that were checked against tabulated enthalpies (of metal halides, carbonyls and RuO₄), all four methods put the way from the gaseous precursor to the film too far uphill, by a mean 1.6 to 1.9 eV a molecule (47% to 57% of the mean size). Their spread doesn't show this error, and how it's shared among the steps is unknown.", "A random 162 steps were searched again on PET-MAD alone, about three times as hard and from another seed. In rev-vdW-DF2 its top was over 0.1 eV lower (about 14% of a typical barrier) in 24, and that much higher in 11. Only 10 of the lower ones were converged saddles that lead to the products, and those were at most 0.5 eV lower.", "As a test of the program alone, VASP made r²SCAN+rVV10 single points on the same structures for 1099 steps of smaller fragments without spin. Its barriers differed from our DFT code's by a mean 0.004 eV (0.6% of their mean size), and by at most 0.03."], "outcome": "In DFT a rough band between a minimum of the reactants and one of the products showed no saddle above both, so the top is the highest minimum on it.", "top_above_the_reactants_eV": {"rev-vdW-DF2": 0.11, "r²SCAN+rVV10": 0.09, "optB88-vdW": 0.18, "RPBE": 0.24, "range": "0.15 eV, 97% of their mean size (0.09 eV without RPBE)"}, "reaction_energy_eV": {"rev-vdW-DF2": -0.34, "r²SCAN+rVV10": -0.36, "optB88-vdW": -0.34, "RPBE": -0.4, "range": "0.06 eV, 17% of their mean size (0.02 eV without RPBE)", "signs": "agree"}, "rates": {"about": "By transition-state theory, at kT/h over the highest in free energy of the top and the two sides, with no tunnelling, diffusion or count of equivalent paths. Where two fragments meet, a constant is per site, and is to be multiplied by both coverages. The adsorbate's atoms vibrate harmonically on a rigid slab, with imaginary modes and those under 50 cm⁻¹ raised to that, which understates the entropy of what is loosely bound.", "°C": [200, 300, 400], "forward": {"rev-vdW-DF2_zero_point_change_to_the_top_eV": -0.02, "rev-vdW-DF2_prefactor_over_the_top_at_300_°C_per_s": "4.0e+12", "log10_rate_constant_per_s": {"rev-vdW-DF2": [11.5, 11.8, 12.0], "r²SCAN+rVV10": [11.8, 12.0, 12.1], "optB88-vdW": [10.8, 11.1, 11.4], "RPBE": [10.1, 10.6, 11.0], "range": [1.7, 1.4, 1.1], "range_without_RPBE": [1.0, 0.9, 0.7]}}, "backward": {"rev-vdW-DF2_zero_point_change_to_the_top_eV": -0.01, "rev-vdW-DF2_prefactor_over_the_top_at_300_°C_per_s": "7.9e+12", "log10_rate_constant_per_s": {"rev-vdW-DF2": [8.1, 9.0, 9.6], "r²SCAN+rVV10": [8.1, 9.0, 9.7], "optB88-vdW": [7.4, 8.4, 9.2], "RPBE": [6.1, 7.4, 8.2], "range": [2.0, 1.6, 1.5], "range_without_RPBE": [0.7, 0.6, 0.5]}}}, "in_rev-vdW-DF2": {"apart": {"Ni(CO)2*": "Ni to 2 Ni and 3 Si", "Ni(CO)*": "Ni to 3 Ni and 3 Si", "CO*": "C to 2 Si"}, "along_the_path": {"before": {"eV_against_the_top_on_the_structures_mesh": 0.0, "parting_Ni1–C2_Å": 1.9, "bonded": "Ni to 2 Ni and 3 Si; C to 1 Ni; C to 1 Si"}, "top": {"eV_against_the_top_on_the_structures_mesh": 0.0, "parting_Ni1–C2_Å": 1.9, "bonded": "Ni to 2 Ni and 3 Si; C to 1 Ni; C to 1 Si"}, "after": {"eV_against_the_top_on_the_structures_mesh": -0.34, "parting_Ni1–C2_Å": 3.2, "bonded": "Ni to 3 Ni and 3 Si; C to 1 Ni"}}, "at_the_top": {"bonds_to_the_slab_Å": {"Ni1–Si(s)": [2.28, 2.35, 2.45], "Ni1–Ni(s)": [2.5, 2.57], "C2–Ni(s)": [1.93], "C4–Si(s)": [2.07]}, "own_bonds_Å": {"Ni1–C2": 1.9, "C2–O3": 1.17, "Ni1–C4": 1.86, "C4–O5": 1.17}, "bader_charge_e": -0.75, "bader_charges_e": {"Ni1": 0.02, "C2": 0.79, "O3": -1.06, "C4": 0.54, "O5": -1.04}, "work_function_eV": {"clean": 4.92, "with_it": 5.31}, "d_band_centre_of_the_bonded_atoms_when_clean_eV": -2.1, "largest_move_of_a_slab_atom_Å": 0.35, "wavenumbers_cm-1": "50 61 103 132 156 197 220 266 344 381 394 428 439 1839 1877", "structure_Å": "Ni1 0.00 0.00 0.49; C2 -1.51 0.15 1.63; O3 -1.76 0.14 2.77; C4 1.24 -0.47 1.80; O5 1.46 -0.59 2.94; Ni(s) 1.42 0.99 -1.41; Si(s) -0.52 1.98 -0.65; Si(s) -0.96 -1.92 -0.26; Ni(s) -2.42 0.25 -0.06; Si(s) 2.31 -0.69 0.03"}}, "notes": ["Another path has a saddle in rev-vdW-DF2, at +0.29 eV from this top."], "run_times": ["a search for a fragment's poses with the learned potential PET-MAD (95 atoms): 761 s on 16 vCPUs (AMD EPYC).", "a search for a step's saddles with the learned potential PET-MAD (95 atoms): 733 s on 16 vCPUs (AMD EPYC).", "rev-vdW-DF2 search for a saddle and its ends in our DFT code, with the learned potential PET-MAD choosing the steps, 2 runs (95 atoms): 519 to 1,811 s each on 16 vCPUs (AMD EPYC).", "rev-vdW-DF2 relaxation of a slab in our DFT code (90 atoms): 40 s on 16 vCPUs (AMD EPYC).", "rev-vdW-DF2 single point on a slab in our DFT code, with a search for lower electronic states, 3 runs (90 to 95 atoms): 27 to 429 s each on 16 vCPUs (AMD EPYC).", "r²SCAN+rVV10 single point on a slab in our DFT code, with a search for lower electronic states, 2 runs (90 to 95 atoms): 126 to 213 s each on 16 vCPUs (AMD EPYC).", "optB88-vdW single point on a slab in our DFT code, with a search for lower electronic states, 2 runs (90 to 95 atoms): 44 to 102 s each on 16 vCPUs (AMD EPYC).", "RPBE single point on a slab in our DFT code, with a search for lower electronic states, 2 runs (90 to 95 atoms): 29 to 56 s each on 16 vCPUs (AMD EPYC).", "searches for saddles and their ends with a learned potential, and not DFT (95 atoms): 16 s on one shared H100.", "rev-vdW-DF2 force constants of an adsorbate by finite differences in our DFT code (95 atoms): 552 s on 16 vCPUs (AMD EPYC)."]}